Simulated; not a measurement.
{"formula": "Na2In2SiS6", "space_group": "Cc", "property": "relaxed structure and ground state", "method": {"name": "revPBE", "program": "dft", "in_general": "The crystal is relaxed with density functional theory in a plane-wave PAW code, using revPBE, a GGA functional, with spin. DFT starts from a learned potential's guess (PET-MAD or PET-OMat) where that lies near the starting structure, and from the starting structure too where the guess goes far. A few collinear magnetic orders are tried wherever a moment survives, and the relaxation keeps the starting symmetry unless such an order lowers it. All this is at 0 K, for perfectly ordered crystals, without zero-point energy, spin–orbit coupling, a Hubbard U or long-range dispersion forces."}, "values": {"volume_Å3_per_atom": 27.48, "density_g_per_cm3": 2.72, "formation_energy_eV_per_atom": -0.834, "band_gap_eV": 2.32, "least_direct_gap_eV": 2.32, "magnetic_order": "none"}, "structure": {"cell": {"a": 12.294, "b": 8.171, "c": 12.63, "beta": 107.62}, "sites": [["Na", "4a", 0, 0.0711, 0], ["Na", "4a", 0.2222, 0.2934, 0.6832], ["In", "4a", 0.0425, 0.4106, 0.3193], ["In", "4a", 0.3658, 0.0476, 0.0204], ["Si", "4a", 0.299, 0.2083, 0.2633], ["S", "4a", 0.0243, 0.2821, 0.4918], ["S", "4a", 0.2293, 0.0033, 0.3266], ["S", "4a", 0.2284, 0.2187, 0.0862], ["S", "4a", 0.2538, 0.4332, 0.3324], ["S", "4a", 0.4241, 0.2037, 0.6372], ["S", "4a", 0.4828, 0.2117, 0.3123]], "relaxed_in": "revPBE", "starting_structure": "a measured one from the Crystallography Open Database", "before_relaxation": {"space_group": "Cc", "cell": {"a": 11.983, "b": 7.786, "c": 12.126, "beta": 108.15}, "sites": [["Na", "4a", 0, 0.0696, 0], ["Na", "4a", 0.2175, 0.3169, 0.661], ["In", "4a", 0.0348, 0.4168, 0.3085], ["In", "4a", 0.3516, 0.0585, 0.0054], ["Si", "4a", 0.2909, 0.22, 0.2539], ["S", "4a", 0.0159, 0.2791, 0.4813], ["S", "4a", 0.216, 0.0031, 0.3085], ["S", "4a", 0.2194, 0.2454, 0.0715], ["S", "4a", 0.2478, 0.4441, 0.3333], ["S", "4a", 0.4147, 0.1982, 0.623], ["S", "4a", 0.4765, 0.2237, 0.3024]]}}, "measured": ["Measured at an unlisted temperature: a = 11.983 Å, b = 7.786 Å, c = 12.126 Å and β = 108.15° (Yohannan and Vidyasagar, Journal of Solid State Chemistry, 2016; COD 1561502). The relaxed volume is 12.5% larger. In the measured cell, the relaxed fractional coordinates put every atom within 0.24 Å of its measured place."], "notes_on_the_results": {"notes": ["Relaxed Na₂In₂SiS₆: space group Cc, 22 atoms in the primitive cell, 27.48 Å³ per atom, 2.72 g/cm³", "Neighbours: Na1 has 5 S at 2.87 to 3.12 Å [distorted NaS₅ trigonal bipyramid]. Na2 has 4 S (1 at 2.81, 2 at 2.87 and 1 at 3.01 Å) [NaS₄ tetrahedron, angles 93 to 119°]. In1 and In2 have 4 S at 2.49 to 2.56 Å [InS₄ tetrahedron, angles 95 to 118°]. Si has 4 S (2 at 2.14, 1 at 2.16 and 1 at 2.18 Å) [SiS₄ tetrahedron, angles 104 to 114°]. S1 and S5 have 2 In at 2.49 to 2.51 Å (100 to 103° apart) and 2 Na at 2.81 to 2.91 Å. S2, S3 and S6 have 1 Si at 2.14 to 2.16 Å, 1 In at 2.52 to 2.56 Å (Si–S–In 103 to 105°) and 1 Na at 2.92 to 3.01 Å. S4 has 1 Si at 2.18 Å, 1 In at 2.56 Å (Si–S–In 107°) and 2 Na at 2.87 and 3.12 Å. The shortest In–Si distance is 3.65 Å, Na–Si 3.72 Å, In–In 3.82 Å and Na–In 4.00 Å.", "DFT ends in this structure both from the starting structure and from a learned potential's guess.", "Formation energy: −0.834 eV per atom, from bcc Na (space group Im-3m), tetragonal In (space group I4/mmm), Si (space group Fd-3m) and orthorhombic S₈ (space group Fddd).", "Magnetism: no moments survive from a start with parallel spins.", "Band gap (revPBE): 2.32 eV, direct, at Γ."]}, "run_times": {"this_calculation": ["The learned potential PET-MAD, first guess at the structure, which DFT may not use (22 atoms): 13 s on 4 vCPUs (AMD EPYC).", "revPBE single point, 2 runs (22 atoms, 24 k-points, spin-polarised): 32 to 35 s each on 4 vCPUs (AMD EPYC).", "revPBE single point (22 atoms, 75 k-points): 9 s on 16 vCPUs (AMD EPYC).", "revPBE relaxation (22 atoms, 24 k-points, 7 steps): 10 s on 16 vCPUs (AMD EPYC).", "revPBE relaxation (22 atoms, 15 k-points, 7 steps): 38 s on 4 vCPUs (AMD EPYC).", "revPBE single point with band energies (22 atoms, 18 k-points, bands at 50 k-points): 16 s on 16 vCPUs (AMD EPYC).", "revPBE single point with band energies (22 atoms, 18 k-points, bands at 10 k-points): 26 s on 4 vCPUs (AMD EPYC).", "Together these used 19 vCPU-minutes."]}}